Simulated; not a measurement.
{"material": "amorphous Zn₆₂In₂₄Ga₁₄ oxide", "nominal_atomic_percent": {"Ga": 6.39, "In": 10.96, "O": 54.34, "Zn": 28.31}, "how_its_cells_were_made": "The learned potential PET-MAD-S 1.6 cooled 6 melts of about 102 atoms (starting temperature 2700 to 3800 K) at 59 to 83 K/ps, with its pressure corrected to DFT's, to 45% of their starting temperature, and then to 300 K in a few ps. VASP, in r²SCAN+rVV10 without spin, then relaxed each glass's atoms and volume at 0 K. Springs kept the hot anions from pairing. So fast a quench leaves more disorder than a real glass has, and the composition may really crystallise or unmix.", "cells": 6, "density": {"method": "The volume that VASP's r²SCAN+rVV10 gave after the learned potential's quench.", "known_error": "It was 4% from the measured density (root mean square) in 45 oxide glasses and dense films.", "g_per_cm3": 5.94}, "thermal_conductivity": {"method": "Calculated by the harmonic theory of Allen and Feldman, in r²SCAN+rVV10 without spin, by our plane-wave PAW DFT code. That relaxed each cell's atoms again at its volume, to 0.003 eV/Å, and found its force constants by perturbation theory, at 500 eV and Γ. They were interpolated to 4×4×4 wavevectors, with the long-ranged forces of the Born charges. A mode's diffusivity sums its couplings to the others by the heat flux, and we gave that sum's delta function a Gaussian's standard deviation of 0.91 to 0.97 meV, which is four spacings of the lower half of the modes. The modes have Bose–Einstein statistics, and the structure is frozen at every temperature. Anharmonicity, the long free paths of sound waves, any electrons' heat and a film's interfaces are left out.", "known_error": "It usually reads low, and it failed its check on films. For about 55 bulk oxide glasses at room temperature, it gave a median 0.8 of the measured value, and 0.65 to 1.1 for eight in ten. About a quarter of those were measured as diffusivities, which we multiplied by our own heat capacities. For 19 oxide and nitride films the median was 0.8 too, but that range was 0.5 to 1.6, and it predicted the changes between one laboratory's films no better than assuming none. In–Zn and In–Ga–Zn oxides read 0.45 to 0.75, and no oxide of Hf or Zr could be checked. Other temperatures are nearly unchecked, and the cold values can be much lower still, as Si₃N₄'s was at 100 K.", "numerical_tests": "In tests on three to fourteen oxide cells each, other k-points, a higher cutoff or HSE06 moved the value at 300 K by under 2%. Twice the atoms moved Al₂O₃'s by 2%, and SiO₂'s by −1 ± 8%. VASP's force constants, with our own sum, agreed within 3% in two cells.", "at_300_k_w_per_m_k": 0.779, "its_standard_error_over_the_cells": 0.02, "by_cell_at_300_k_w_per_m_k": {"1": 0.79, "2": 0.82, "3": 0.724, "4": 0.736, "5": 0.821, "6": 0.786}, "thermal_diffusivity_at_300_k_mm2_per_s": 0.292, "by_temperature_w_per_m_k": {"100 K": 0.467, "150 K": 0.597, "200 K": 0.682, "250 K": 0.74, "300 K": 0.779, "400 K": 0.826, "500 K": 0.851, "600 K": 0.866}}, "minimum_thermal_conductivity": {"method": "Cahill and Pohl's formula, for comparison, with the speeds of sound from Voigt's averages of VASP's r²SCAN+rVV10 elastic constants. For those a learned potential proposed how the ions follow a strain.", "known_error": "For about 75 oxides and nitrides, the value at 300 K was a median 1.0 times the measured one, and 0.7 to 1.6 for eight in ten. Such cells' Young's moduli average about a fifth under the measured ones, so the speeds are probably a tenth low.", "longitudinal_and_transverse_speeds_km_per_s": [5.06, 2.46], "at_300_k_w_per_m_k": 0.93, "at_high_temperature_w_per_m_k": 1.0}, "thermodynamics": {"method": "Our harmonic sums over the same r²SCAN+rVV10 modes of our DFT code, at constant volume.", "known_error": "They weren't checked against measurements. They leave out anharmonicity, expansion, the glass transition and the configurational entropy.", "heat_capacity_j_per_g_k": {"100 K": 0.211, "150 K": 0.3, "200 K": 0.367, "250 K": 0.415, "300 K": 0.449, "400 K": 0.491, "500 K": 0.515, "600 K": 0.528}, "vibrational_entropy_at_300_k_j_per_k_and_mole_of_atoms": 22.9, "zero_point_energy_mev_per_atom": 59.8}, "vibrations": {"method": "Our sums over the same harmonic r²SCAN+rVV10 modes and Allen–Feldman diffusivities of our DFT code, with the cells pooled. A participation ratio is 1 where all atoms share a mode's energy equally.", "known_error": "They weren't checked against measurements. In four cells of various glasses, VASP's wavenumbers agreed within about 5 cm⁻¹ (root mean square). So small a cell describes the lowest band poorly, and overstates a localised mode's participation ratio.", "columns": ["per cent of the modes", "their mean diffusivity in mm²/s", "per cent of the conductivity at 300 K", "their mean participation ratio at Γ", "per cent of the infrared intensity at Γ, by the Born charges of every cell"], "by_wavenumber_per_cm": {"0 to 50": [1.8, 0.854, 6.7, 0.21, 0.3], "50 to 100": [10.8, 0.43, 19.7, 0.3, 1.3], "100 to 150": [13.7, 0.385, 22.0, 0.35, 2.1], "150 to 200": [9.9, 0.356, 14.4, 0.38, 3.4], "200 to 250": [8.3, 0.26, 8.4, 0.37, 4.6], "250 to 300": [7.2, 0.173, 4.6, 0.32, 7.3], "300 to 350": [6.0, 0.171, 3.6, 0.25, 12.1], "350 to 400": [6.1, 0.196, 3.9, 0.23, 17.1], "400 to 450": [6.4, 0.215, 4.2, 0.24, 16.5], "450 to 500": [6.8, 0.228, 4.4, 0.24, 13.4], "500 to 550": [6.3, 0.204, 3.3, 0.22, 7.6], "550 to 600": [6.4, 0.175, 2.7, 0.19, 5.8], "600 to 650": [5.0, 0.142, 1.5, 0.15, 3.9], "650 to 700": [3.2, 0.075, 0.5, 0.08, 2.7], "700 to 750": [1.6, 0.026, 0.1, 0.03, 1.4], "750 to 800": [0.4, 0.015, 0.0, 0.02, 0.6]}}, "dielectric_response": {"method": "Perturbation theory in r²SCAN+rVV10 by our DFT code, on a shifted 2×2×2 mesh, with the ions' part from the harmonic modes at Γ. One soft mode can dominate that part in a cell, so these are medians over every cell.", "known_error": "These weren't themselves checked against measurements. In 356 oxide cells both constants were a median 2% above those of a method in VASP, whose static constant erred by about 25% against measured oxides. That one was 1.6 to 1.8 times too high for five of nine films with much La or Zr, and only 0.4 to 0.6 of the four highest measured constants, those of Nb₂O₅, SrTa₂O₆, LaLuO₃ and a bismuth borate.", "electronic_dielectric_constant": 4.29, "static_dielectric_constant": 13.8, "mean_born_charges_e": {"Ga": 2.88, "In": 3.2, "O": -2.08, "Zn": 2.1}}, "run_times": ["r²SCAN+rVV10 relaxation, perturbation theory with a field and Allen–Feldman sums in our DFT code, 6 runs (96 to 103 atoms): 586 to 775 s each on 16 vCPUs (AMD EPYC)."]}